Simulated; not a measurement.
{"formula": "Zr2CuIn", "space_group": "I4/mmm", "property": "plasma frequency and Fermi velocity", "method": {"name": "r²SCAN", "program": "The DFT code and BoltzTraP2 26.3.1", "known_error": "In our tests on 28 metals, its plasma frequencies missed the measured ones by 13% in the median and were mostly too high, most of all in the magnets Fe and FeSn, at 1.7 and 2.6 times the measured."}, "notes": ["BoltzTraP2 interpolated the bands from 840 irreducible k-points. The sums over the Fermi surface are at 300 K, without spin–orbit coupling. The plasma frequency is Drude's, unscreened. All electrons are taken to have one mean free path λ, which isn't calculated. Correlations that make electrons heavier are left out."], "structure": {"cell": {"a": 4.425, "c": 15.873}, "sites": [["Zr", "4c", 0, 0.5, 0], ["Zr", "4e", 0, 0, 0.148], ["Cu", "4d", 0, 0.5, 0.25], ["In", "4e", 0, 0, 0.3573]], "relaxed_in": "r²SCAN", "starting_structure": "a calculated one from the Alexandria database"}, "values": {"plasma_frequency_eV": 2.63, "rms_fermi_velocity_1e5_m_per_s": 2.5, "resistivity_times_mean_free_path_1e-16_ohm_m2": 19.5, "lowest_plasma_frequency_eV": 2.52, "highest_plasma_frequency_eV": 2.84, "resistivity_times_mean_free_path_along_best_axis_1e-16_ohm_m2": 16.2, "resistivity_times_mean_free_path_along_worst_axis_1e-16_ohm_m2": 21.7}, "ground_state": {"method": "r²SCAN", "program": "dft", "energy_above_hull_meV_per_atom": 68, "magnetic_order": "none"}, "notes_on_the_results": {"notes": ["The plasma frequency is 2.52 eV in the ab plane and 2.84 along c, with a root mean square of 2.63. On their own k-mesh, these sums have 0.82 states per eV and atom at the Fermi level.", "The resistivity times λ is 21.7 × 10⁻¹⁶ Ω m² in the ab plane and 16.2 along c, with a harmonic mean of 19.5."]}, "run_times": {"this_property": ["r²SCAN single point with band energies (8 atoms, 400 k-points, bands at 60 k-points): 12 s on 4 vCPUs (AMD EPYC).", "r²SCAN single point with band energies, 6 runs (8 atoms, 400 k-points): from 8 s (bands at 161 k-points) to 22 s (bands at 320 k-points) on 16 vCPUs (AMD EPYC), summing to 88 s.", "BoltzTraP2, band interpolation and Boltzmann transport, 4 runs (8 atoms, 5 bands): from 3 s (60 irreducible k-points) to 5 s (840 irreducible k-points) on 4 vCPUs (AMD EPYC), summing to 15 s.", "Together these used 25 vCPU-minutes."]}}